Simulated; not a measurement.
{"material": "amorphous Al₅₇Si₄₃ oxide", "family": "silicate glasses and oxynitrides", "design": {"base": "Si", "second": "Al", "second_percent": 57, "third": null, "third_percent": 0, "fourth": null, "fourth_percent": 0, "nitrogen": 0}, "nominal_atomic_percent": {"Al": 20.99, "O": 63.17, "Si": 15.84}, "method": "The learned potential PET-MAD-S 1.6 cooled 6 melts of about 101 atoms (starting temperature 3700 to 4400 K) at 82 to 97 K/ps, with its pressure corrected to DFT's, to 45% of their starting temperature, and then to 300 K in a few ps. r²SCAN+rVV10 then relaxed each glass's atoms and volume at 0 K. Springs kept the hot anions from pairing. So fast a quench leaves more disorder than a real glass has, and the composition may really crystallise or unmix. VASP then calculated the cells in r²SCAN+rVV10 at one k-point, without spin. A cell counts as relaxed if no force is over 0.15 eV/Å. A learned potential proposes how the ions follow a strain or a field, and directions in which it slides are pinned. That can leave one cell's modulus a fifth too high. The moduli are Voigt's averages, an upper bound. Neighbours are counted within 1.32 times the cation's usual distance to its three nearest anions, and their means are over the cations. The mean bond length averages each kind of bond's median. The formation energy is from the elements' crystals and molecules, whose runs had their own cutoff and k-meshes, with no correction. The electrons' responses are plain r²SCAN's. The spectrum is of independent electrons on a finer mesh, with the empty bands raised by HSE06's shift. Tauc's line is fitted where α is 30,000 to 200,000 per cm, and no gap is given where it ends well below the cells' lowest transitions. The index is at 633 nm, from ε∞ in a finite field, with that spectrum's dispersion.", "check_against_measurements": {"summary": "Against measurements on dense films and bulk glasses of oxides and oxynitrides, this method's mean error, and its root-mean-square error in a change, were: density 1% low and 5% (45 cases); Young's modulus 18% low and 21% (29 cases); index 1% high and 3% (34 cases); dielectric constant κ 3% low and 37% (76 cases); Tauc gap 13% low and 23% (31 cases, and 1 with no value). Over amorphous materials of all sorts, they were 1% high and 2% for 50 bond lengths, and 1% high and 13% for 53 coordination numbers. No formation energy or thermal conductivity was compared.", "properties": {"density": {"bar": "met", "least_change_taken_as_resolved": "12%"}, "Young's modulus": {"bar": "missed, with an error in a change of 21% (23% among films), against a bar of 11% and 64% for predicting no change", "least_change_taken_as_resolved": "26%"}, "refractive index": {"bar": "missed, with an error in a change of 4.1% among films, against a bar of 3.5% and 19% for predicting no change", "least_change_taken_as_resolved": "7%"}, "dielectric constant κ": {"bar": "missed, with an error in a change of 37% (45% among films), against a bar of 15% and 90% for predicting no change", "least_change_taken_as_resolved": "45%"}, "Tauc gap": {"bar": "missed, with an error in a change of 23%, against a bar of 9% and 39% for predicting no change", "least_change_taken_as_resolved": "26%"}, "mean bond length": {"bar": "missed, with an error in a change of 2.7% among films, against a bar of 2% and 22% for predicting no change", "least_change_taken_as_resolved": "4%"}, "mean coordination number": {"bar": "missed, with an error in a change of 13% (15% among films), against a bar of 10% and 69% for predicting no change", "least_change_taken_as_resolved": "17%"}}}, "density_g_per_cm3": {"mean": 2.696, "standard_error": 0.027, "cells": 6}, "youngs_modulus_gpa": {"mean": 101.945, "standard_error": 4.44, "cells": 6}, "refractive_index": {"mean": 1.583, "standard_error": 0.004, "cells": 4}, "static_dielectric_constant": {"mean": 6.125, "standard_error": 0.205, "cells": 4}, "tauc_gap_ev": {"mean": 6.277, "standard_error": 0.087, "cells": 4}, "mean_coordination": {"mean": 4.21, "standard_error": 0.034, "cells": 6}, "mean_bond_length_angstrom": {"mean": 1.723, "standard_error": 0.003, "cells": 6}, "formation_energy_ev_per_atom": {"mean": -3.068, "standard_error": 0.005, "cells": 6}, "reuss_lower_bound_on_youngs_modulus_gpa": 90.902, "neighbours": {"Al": {"O": {"number": 4.359, "median_distance_angstrom": 1.795}}, "O": {"Al": {"number": 1.453, "median_distance_angstrom": 1.795}, "Si": {"number": 1.003, "median_distance_angstrom": 1.619}}, "Si": {"O": {"number": 4.01, "median_distance_angstrom": 1.619}}}, "spectrum": {"note": "Near and below the gap it includes the defect states that so fast a quench leaves.", "photon_energy_ev": [5.3, 5.8, 6.3, 6.8, 7.3, 7.8, 8.3, 8.8, 9.3], "epsilon_2": [0.0, 0.005, 0.027, 0.076, 0.17, 0.309, 0.508, 0.714, 0.89]}, "notes_on_the_results": {"remarks": ["HSE06's highest filled and lowest empty levels at Γ, which may be a defect's, lie 5.48, 5.64, 5.80, 5.82 eV apart in the cells. It puts the six levels on each side of the gap 1.16 eV further apart, on average, than r²SCAN does.", "Tauc's line is fitted to the cells' mean r²SCAN spectrum of independent electrons, raised by that much, where α is 30,000 to 200,000 cm⁻¹. α first reaches 10,000 cm⁻¹ at 6.65 eV and 100,000 cm⁻¹ at 8.10 eV.", "The cells' own indices are 1.589, 1.577, 1.592, 1.575, and those cells' mean density is 2.727 g/cm³."]}, "run_times": ["melt and quench on the learned potential PET-MAD-S 1.6, 3 runs (103 atoms): 3,483 to 9,399 s each on 4 vCPUs (AMD EPYC, Intel Xeon).", "r²SCAN+rVV10 relaxation in VASP, 6 runs (98 to 103 atoms): 184 to 324 s each on 16 vCPUs (AMD EPYC, Intel Xeon).", "r²SCAN response to a field in VASP, 4 runs (98 to 103 atoms): 672 to 930 s each on 16 vCPUs (AMD EPYC, Intel Xeon).", "r²SCAN+rVV10 force constants in VASP, 4 runs (98 to 103 atoms): 331 to 499 s each on 16 vCPUs (AMD EPYC, Intel Xeon).", "r²SCAN+rVV10 elastic constants in VASP, 6 runs (98 to 103 atoms): 525 to 809 s each on 16 vCPUs (AMD EPYC, Intel Xeon).", "HSE06 levels in VASP, 4 runs (98 to 103 atoms): 75 to 126 s each on 16 vCPUs (AMD EPYC, Intel Xeon).", "r²SCAN optical spectrum in VASP, 4 runs (98 to 103 atoms): 328 to 542 s each on 16 vCPUs (AMD EPYC, Intel Xeon).", "melt and quench on the learned potential PET-MAD-S 1.6 (with VASP's single points, to correct its pressure), 3 runs (98 to 103 atoms): 2,714 to 5,509 s each on 4 vCPUs (AMD EPYC, Intel Xeon)."]}